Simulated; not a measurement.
{"property": "adsorption energy", "adsorbate": "Si(OEt)4", "adsorbate_name": "tetraethoxysilane", "adsorbate_formula": "C8H20O4Si", "surface": "bare RuAl(110)", "series": ["Adsorption of the compounds SiX4 on bare RuAl(110), changing the ligands", "Adsorption of Si(OEt)4 on bare silicides and aluminides, changing the compound"], "definition": "The energy of the slab with one adsorbate, less those of the relaxed clean slab and the free adsorbate, so that a negative one means binding. It has no zero-point, thermal or spin–orbit term.", "method": "Plane-wave PAW DFT, with a dipole correction and Gaussian smearing of 0.2 eV, extrapolated to none. r²SCAN+rVV10 relaxed the slabs at a cutoff of 570 eV with a shifted 2×2 mesh, and their energies are single points with a Γ-centred 3×3 mesh. rev-vdW-DF2 and vdW-DF2 each relaxed the lowest structure and its references again, with no search of its own (so a looser form may be lower in it) and with the slab scaled to its own lattice, at 510 eV (570 for vdW-DF2). The free adsorbate is in a box, at Γ with 0.01 eV of smearing, relaxed from a conformer that the learned potential OrbMol chose. The DFT code's cutoffs are the middle of a smooth edge, and its single points have its search for lower electronic states. The slab's runs have no spin, though r²SCAN+rVV10 would lower the clean one's free energy at this smearing by 0.04 eV by making it magnetic, which is probably an artefact.", "slab": "The slab was cut from the bulk crystal, with 4 atomic layers. The lowest 2 are held at the bulk's places. Its cell has 32 Ru and 32 Al, and one adsorbate on one side, which is 1.00 per nm².", "search": "The learned potential PET-MAD with D3 and another learned potential proposed poses from 240 starts and 48 further moves. DFT took a few steps in 11 trials, and went on to relax 3. The search was for the whole molecule, and didn't look for its reactions, whose products may lie much lower. Starts were put in contact, so a barrier may lie between the gas and a structure here.", "known_errors": "Against 16 measured energies of NH₃ and small organic molecules on Cu, Ag, Au and Pt, r²SCAN+rVV10 failed our check. It missed them by 0.22 eV on average (31% of their mean), always binding too strongly, and changes between like cases by 0.22 eV (42%). The other methods' errors in the energies were 11% in rev-vdW-DF2, 34% in vdW-DF2 and 55% in RPBE (4 cases). None of those adsorbates had Si. Against the RPA on its own structures, on Cu, Ru, Mo and TiN, r²SCAN+rVV10 bound molecules more strongly by 0.42 eV on average (44%, in 38 cases), and atoms and radicals by 0.45 eV (12%, in 17). rev-vdW-DF2 did so by 21% and 13%. In 70 random cases, two searches that were at least as thorough as this one differed by over 0.05 eV in five (by up to 1.2 eV, or about 50%), and in a sixth only one of them found a minimum with the molecule whole. So a lower structure is missed in a few per cent or more. In 25 cases, 1.3 to 2 times the area moved the energy by 0.02 eV on average (1%), and 0.19 at most. On ten metallic faces two more held layers moved CO's and O's energies by 0.06 eV on average (2%), and by 0.13 at most.", "adsorption_energy_eV": {"r²SCAN+rVV10": -2.06, "rev-vdW-DF2": -1.9, "vdW-DF2": null}, "why_null": {"vdW-DF2": "It didn't keep this form in that functional. It is split into C6H15O3Si (bonded to the surface's Al and Ru) and C2H5O (bonded to the surface's Al and Ru). Within the adsorbate 1 Si–O bond opened."}, "agreement": "The 2 functionals agree on the sign. They span 0.16 eV, or 8% of r²SCAN+rVV10's value.", "lower_product_from_another_start": {"about": "So in r²SCAN+rVV10 the whole adsorbate is at best metastable. The barrier to this wasn't calculated and may be high, and other products may lie lower.", "binding": "It is split into C6H15O3Si (bonded to the surface's Al and Ru) and C2H5O (bonded to the surface's Al and Ru). Within the adsorbate 1 Si–O bond opened.", "energy_from_the_same_zero_eV": {"r²SCAN+rVV10": -2.13, "rev-vdW-DF2": -1.87, "vdW-DF2": -1.14}}, "log10_of_the_desorption_rate_per_s": {"about": "Only an estimate, which takes the binding energy for the barrier. Its prefactor of 1e16 per second is assumed, and could be off by two or three powers of ten. Each 0.1 eV of error in the energy is about another, and r²SCAN+rVV10 mostly binds too strongly, so the true rate is probably higher, and may lie outside the range. A reaction may come first.", "150 °C": {"r²SCAN+rVV10": -9, "range_over_the_functionals": [-9, -7]}, "300 °C": {"r²SCAN+rVV10": -2, "range_over_the_functionals": [-2, -1]}}, "in_r²SCAN+rVV10": {"geometry": {"about": "A bond here is a distance within 0.4 Å of the sum of two covalent radii, or 0.3 Å with H.", "binding": "Its Si is bonded to 1 Ru of the surface; 2 of its O are each bonded to 1 Al of the surface; 1 of its O is bonded to 1 Ru of the surface.", "bonds_to_the_surface": {"adsorbate Si (which had bonds to 4 O) to surface Ru": {"ang": [2.4], "bond_index_ICOBI": [0.59]}, "adsorbate O (which had bonds to 1 C and 1 Si) to surface Al": {"ang": [1.89, 1.89], "bond_index_ICOBI": [0.42, 0.41]}, "adsorbate O (which had bonds to 1 C and 1 Si) to surface Ru": {"ang": [2.23], "bond_index_ICOBI": [0.22]}}, "height_of_its_lowest_O_over_the_outermost_Al_and_Ru_ang": 1.96, "its_most_changed_bonds_free_and_adsorbed_ang": {"Si–O": [[1.625, 1.909], [1.625, 1.9], [1.625, 1.72], [1.625, 1.656]], "C–H": [[1.093, 1.123], [1.091, 1.111], [1.091, 1.108], [1.091, 1.103]]}, "largest_move_in_the_slab_but_for_H_ang": {"Al": 0.13}, "shortest_distance_to_its_periodic_images_ang": 3.25}, "parts_of_the_energy_eV": {"straining_the_slab": 0.21, "straining_the_adsorbate": 4.83, "between_its_periodic_images_without_the_slab": -0.07, "joining_the_two_in_those_shapes": -7.03}, "rVV10's_term_within_the_whole_eV": -1.13, "bader_charges_e": {"net_on_the_adsorbate's_atoms": -0.93, "at_its_closest_bonds_before_and_after": {"adsorbate Si (which had bonds to 4 O)": [3.32, 2.51], "surface Al": [1.72, 2.07], "adsorbate O (which had bonds to 1 C and 1 Si)": [-1.42, -1.44], "surface Ru": [-1.84, -1.76]}}, "dipole_of_the_free_adsorbate_debye": 0.01, "work_function_clean_and_covered_eV": [4.82, 3.57], "d_band_centre_of_the_clean_site_from_the_fermi_level_eV": {"Ru": -0.92}, "other_relaxed_structures": [{"binding": "Its H is near enough to the surface's Ru for a long or partial bond.", "closest_bonds": ["adsorbate H (which had bonds to 1 C) to surface Ru, 2.17 Å"], "energy_from_the_same_zero_eV": -1.3}], "structure": {"about": "In Å, from the slab's nearest atom, with z along the outward normal.", "cell_ang": [[11.907, 0.0, 0.0], [-5.954, 8.42, 0.0], [0.0, 0.0, 30.0]], "adsorbate": ["Si -0.30 2.14 1.92", "C -0.88 -1.77 3.05", "C 0.11 -0.63 2.89", "O -0.33 0.25 1.84", "H -0.97 -2.34 2.10", "H -1.87 -1.40 3.32", "H -0.54 -2.48 3.80", "H 1.10 -1.02 2.62", "H 0.20 -0.05 3.81", "C -3.33 2.61 3.93", "C -2.23 1.60 3.76", "O -1.00 2.24 3.41", "H -4.26 2.11 4.23", "H -3.08 3.35 4.70", "H -3.52 3.13 2.99", "H -2.06 1.04 4.70", "H -2.51 0.87 2.99", "C 3.59 2.12 3.12", "C 2.22 2.74 3.05", "O 1.40 2.00 2.15", "H 3.54 1.06 3.41", "H 4.10 2.18 2.14", "H 4.22 2.65 3.84", "H 1.73 2.73 4.03", "H 2.29 3.78 2.72", "C 0.43 6.02 3.14", "C -0.63 5.09 2.62", "O -0.05 4.04 1.86", "H 1.06 6.38 2.30", "H -0.02 6.90 3.60", "H 1.08 5.52 3.86", "H -1.23 4.65 3.42", "H -1.35 5.66 1.97"], "nearest_atoms_of_the_slab": ["Al 0.00 0.00 0.00", "Al 0.06 4.22 -0.03", "Ru -1.43 6.37 -0.12", "Ru 1.59 2.08 -0.07", "Ru -1.41 -2.18 -0.11", "Ru 4.52 2.10 -0.11", "Ru -1.50 2.14 -0.16", "Ru 1.52 6.34 -0.13", "Al -2.96 4.28 -0.14", "Al 3.03 4.21 -0.16", "Ru 1.51 -2.10 -0.16", "Al 0.08 -4.28 -0.13", "Al -2.94 -0.06 -0.14", "Al 0.07 8.47 -0.12", "Al 3.04 -0.02 -0.15", "Ru -4.31 2.10 -0.12"]}}, "as_the_other_functionals_relaxed_it": {"rev-vdW-DF2": {"lattice_longer_by_percent": 0.5, "bond_from_its_Si_to_Ru_ang": 2.4}}, "orbital_levels_from_the_vacuum_eV": {"about": "An empty level within 1.2 eV of the vacuum is left out.", "r²SCAN+rVV10": {"free_adsorbate": {"highest_filled": -6.66}}}, "runs_below": "They are those on the slab with its adsorbate, and any that ran out of memory. The references' had like inputs, and are left out with their warnings. The first steps were stopped after six on purpose, which the DFT code can call a failure.", "run_times": ["run in the DFT code that needed more memory: 47 s on 8 vCPUs (AMD EPYC).", "relaxations with a learned potential, and not DFT (97 atoms): 47 s on one shared H100.", "search for poses with the learned potential PET-MAD-S 1.6.0 and D3 (97 atoms): 938 s on 16 vCPUs (Intel Xeon).", "r²SCAN+rVV10 first steps from several poses in the DFT code, 4 runs (97 atoms): 245 to 539 s each on 8 vCPUs (AMD EPYC, Intel Xeon).", "r²SCAN+rVV10 relaxation, 3 runs (97 atoms): 169 to 844 s each on 8 vCPUs (AMD EPYC).", "r²SCAN+rVV10 single point, 3 runs (97 atoms): 464 to 794 s each on 8 vCPUs (AMD EPYC, Intel Xeon).", "rev-vdW-DF2 relaxation, 2 runs (97 atoms): 407 to 803 s each on 8 vCPUs (AMD EPYC, Intel Xeon).", "rev-vdW-DF2 single point, 2 runs (97 atoms): 73 to 74 s each on 8 vCPUs (AMD EPYC).", "vdW-DF2 relaxation, 2 runs (97 atoms): 657 to 1,989 s each on 8 vCPUs (AMD EPYC, Intel Xeon).", "vdW-DF2 single point, 2 runs (97 atoms): 78 to 218 s each on 8 vCPUs (AMD EPYC, Intel Xeon)."]}